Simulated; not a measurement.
{"formula": "Hf3Zr2Sn2", "space_group": "C2/m", "property": "orbital make-up of the electronic states", "method": {"name": "r²SCAN, with Löwdin's projections of the states", "program": "our DFT code", "known_error": "In our tests on 61 crystals, our DFT code and VASP agreed within 0.05 eV on a centre and 1 point on a share nine times in ten, but another choice of orbitals often changes a share by 10 to 60% of itself, and typically moves a centre by 0.1 eV, or by 0.3 for an early metal's d and 0.7 for a metal's p."}, "notes": ["Our DFT code projects the states on free atoms' orbitals, made orthogonal by Löwdin's method, and our own script averages over energy, so counts and shares are approximate.", "A shell's centre is the mean energy of the middle 80% of its filled states, over all its element's atoms, and its marks are the means around their 10% and 90% points. Its count includes its share of the bonds, so a formally empty shell has one too.", "Energies are from the Fermi level, and states are counted down to −17 eV. A shell may have gaps between its marks, so its centre is a mean and needn't be a level. Weight in a distant band can pull a mark far out, and the centre too.", "Densities of states are of both spins, and are converged to about 5%, except beside narrow peaks and in dips. Those at the Fermi level are averaged over about 0.1 eV, so beside a steep edge they take in its tail.", "The rest of the states lies in shells that aren't named, such as most elements' outer s, or in no orbital, as between the atoms. Most metals' empty p shells aren't projected on, so their neighbours' counts and shares take in part of that weight.", "These states are calculated without spin–orbit coupling, which would split Hf 5d and Sn 5p."], "structure": {"cell": {"a": 10.434, "b": 4.06, "c": 7.345, "beta": 95.48}, "sites": [["Hf", "2a", 0, 0, 0], ["Hf", "4i", 0.2865, 0, 0.8623], ["Zr", "4i", 0.1389, 0, 0.427], ["Sn", "4i", 0.4217, 0, 0.2724]], "relaxed_in": "r²SCAN", "starting_structure": "a calculated one from the Alexandria database"}, "values": {"filled_shells": {"Hf 5d": {"electrons_per_atom": 3.1, "centre_eV": -1.69, "lower_mark_eV": -4.7, "upper_mark_eV": -0.3}, "Zr 4d": {"electrons_per_atom": 3.1, "centre_eV": -1.62, "lower_mark_eV": -4.4, "upper_mark_eV": -0.4}, "Sn 5s": {"electrons_per_atom": 1.3, "centre_eV": -8.17, "lower_mark_eV": -9.1, "upper_mark_eV": -5.3}, "Sn 5p": {"electrons_per_atom": 3.0, "centre_eV": -3.04, "lower_mark_eV": -4.9, "upper_mark_eV": -1.0}}, "states_at_the_fermi_level_per_eV_per_atom": 0.72, "mean_states_per_eV_per_atom_in_ranges_from_the_fermi_level": {"−1.5 to 0 eV": 0.93, "−0.3 to 0 eV": 0.83, "0 to 0.3 eV": 0.87, "0 to 1.5 eV": 0.76}, "shares_at_the_fermi_level_percent": {"Hf 5d": 58, "Zr 4d": 27, "Sn 5p": 6, "Sn 5s": 1, "the rest": 7}, "states_at_the_fermi_level_per_eV_per_atom_of_its_element": {"Hf 5d": 0.98, "Zr 4d": 0.69, "Sn 5s": 0.031, "Sn 5p": 0.15}}, "ground_state": {"method": "r²SCAN", "program": "our DFT code", "energy_above_hull_meV_per_atom": 94, "magnetic_order": "none"}, "notes_on_the_results": {"notes": ["Within 1.5 eV of the Fermi level the density of states, per eV and atom and averaged over about 0.1 eV, is highest (1.31) at −0.90 eV. It stays above half of that from −1.18 to +1.03 eV. Within 1.5 eV of the Fermi level it is lowest (0.52) at +1.10 eV."]}, "run_times": {"this_property": ["Our DFT code, r²SCAN single point with density of states (7 atoms, 405 k-points, 2,601-point k-mesh for the density of states): 34 s on 16 vCPUs (AMD EPYC)."]}}